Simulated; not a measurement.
{"formula": "Cu2CdSnTe3S", "space_group": "Cm", "property": "point defect", "of": {"defect": "F on Te's site", "site": ["Te", "4b", 0.1336, 0.25, 0.763]}, "method": {"name": "r²SCAN+rVV10 supercell at one k-point, searched from several starting structures in PBEsol, corrected for its size, and set against HSE06's band edges", "program": "VASP 6.6.1, with our DFT code for the band edges and the permittivity, and pydefect 0.10.1 for the correction"}, "notes": ["F₂ is taken as no richer than at 1000 K and 1 bar, and all else is at 0 K.", "Only the nearest neighbours are listed, so longer bonds may be left out.", "The remaining notes are on the crystal's structure and ground state.", "The ground state's two gaps alone don't show whether spin–orbit coupling has inverted the bands.", "r²SCAN+rVV10 puts Cu's and Ag's filled d levels too high, so such a compound's gap is typically 0.6 to 1.1 eV too narrow, and can close."], "caution": "Some of these results are doubtful; see the notes after them.", "values": {"host_band_gap_eV": 0.73, "stable_charges": [1, -1], "transition_levels": [{"charges": "+1/-1", "above_valence_band_eV": 0.42, "below_conduction_band_eV": 0.3}], "formation_energy_with_fermi_level_at_valence_band_top_eV": {"+1": 1.03, "0": 1.64, "-1": 1.87}, "formation_energy_with_fermi_level_in_mid_gap_eV": 1.39, "growth_for_these_energies": {"favours_the_defect": "most", "chemical_potentials_from_elements_at_0_K_eV": {"F": -3.49, "Te": -0.22}, "in_equilibrium_with": ["the phases into which the crystal would decompose, in its place", "elemental Cu", "solid SnTe from the Materials Project", "solid Cu₅Sn₂Te₇ from the Materials Project", "solid SnF₂ from the Materials Project"]}}, "structure": {"cell": {"a": 8.544, "b": 8.569, "c": 7.3, "beta": 125.2}, "sites": [["Cu", "4b", 0, 0.2241, 0], ["Cd", "2a", 0.4687, 0, 0.4588], ["Sn", "2a", 0.0053, 0, 0.4693], ["Te", "2a", 0.6062, 0, 0.1873], ["Te", "4b", 0.1336, 0.25, 0.763], ["S", "2a", 0.101, 0, 0.2046]], "relaxed_in": "r²SCAN+rVV10", "starting_structure": "a calculated one from the Open Quantum Materials Database"}, "ground_state": {"method": "r²SCAN+rVV10", "program": "our DFT code", "energy_above_hull_meV_per_atom": 32, "magnetic_order": "none"}, "notes_on_the_results": {"notes": ["Charges from +1 to −1 were calculated, in a supercell of 48 atoms whose images lie 11.3 Å apart. There, at one mean-value k-point, away from Γ, VASP relaxed twelve defect structures with PBEsol, and then, with r²SCAN+rVV10, the best at each charge that the defect held. A relaxation stops, often at its first step in the second functional, once it is predicted to gain under 4 meV more in the first or 8 meV in the second, and that gain is counted. One that runs out of steps may have up to 50 meV left. The size correction (after Kumagai and Oba) uses a static permittivity of 12.5 to 14.3 by axis, from our DFT code's perturbation theory with r²SCAN. That functional gives this crystal a direct gap of only 0.22 eV, so the permittivity is a rough one, from a coarse k-mesh that avoids the points of high symmetry. Of two sites it is on the one that is lowest at a charge of +1, by 0.20 eV in PBEsol. Its other charges were started only there, and on another site its levels may differ.", "Aligned by the mean electrostatic potential, HSE06's valence-band top lies 0.44 eV below r²SCAN+rVV10's, and its conduction-band bottom 0.11 eV above r²SCAN+rVV10's, whose gap is 0.18 eV with the supercell's settings. These values leave out spin–orbit coupling, which narrows the ground state's gap by 0.08 eV. Unless it is said below, a deep level stays put while those edges move, so its depth changes by that edge's shift.", "The level (+1/−1) takes more than one electron at once (negative U), and there the charge 0 lies 0.19 eV higher.", "At a charge of +1, it has 1 Sn at 2.04 Å and 1 Cd at 2.36 Å, where Te had 2 Cu at 2.57 Å, 1 Sn at 2.77 Å and 1 Cd at 2.81 Å (of which 2 Cu are now 3.95 Å away), and lies 1.2 Å off the site. At a charge of −1, it has 1 Cu at 2.05 Å, 1 Cd at 2.23 Å and 1 Sn at 2.90 Å, where Te had 2 Cu at 2.57 Å, 1 Sn at 2.77 Å and 1 Cd at 2.81 Å (of which 1 Cu is now 3.38 Å away), and lies 0.9 Å off the site.", "These energies put the crystal 32 meV per atom above its competing phases of other formulas, so it is taken as level with them, which narrows the chemical potentials' range or fixes them.", "The following capture's numbers are only for information, and aren't settled, since its level may in truth be shallow. At a charge of 0 the defect can capture an electron from the conduction-band bottom, which frees 0.49 eV. The atoms then move, by 11.3 amu^½ Å in mass-weighted distance, and give 0.75 eV to phonons, which is more than that, so it gives off no light. Of that relaxation, 0.04 eV is the correction for the cell's size, mostly for the ions' polarisation beyond it. The motion and its forces are only those within the cell. By the forces that set off that motion, the phonons' mean energy is 14 meV, and so the Huang–Rhys factor is 52. The two states' parabolas cross 0.02 eV up, which is the classical barrier to capture without light. Any error in HSE06's gap passes into these energies. This capture is at the level (0/−1), 0.23 eV above the valence-band top and 0.49 eV below the conduction-band bottom. That isn't among the levels above, since the state at a charge of 0 misses being stable by 0.19 eV where it comes nearest. In that state, with one unpaired electron and 51% of the atoms' spin on one Te, one Sn and one S, it has 1 Sn at 2.16 Å and 1 Cd at 2.21 Å, where Te had 2 Cu at 2.57 Å, 1 Sn at 2.77 Å and 1 Cd at 2.81 Å (of which 2 Cu are now 3.56 to 3.78 Å away), and lies 1.0 Å off the site.", "Not every starting structure settled in the search for a distortion that traps an electron at a charge of +1, so a lower state at a charge of 0 may have been missed.", "These further numbers aren't settled. At a charge of 0 the search for a trapped electron found one that is bound by 0.07 eV, but its level reached the gap's other edge, where this method can't follow it. The distortion that traps the electron costs 0.21 eV, so that its light would peak at 0.45 eV."], "on_the_method": {"known_error": "Twenty donors' levels were 0.15 eV from measured ones on average, but the seven deeper than 0.1 eV were 0.4 off and the worst 1.4; formation energies were 0.5 eV off for Schottky and Frenkel pairs, nearly all in halides, and a like calculation of neutral oxygen vacancies was 0.8 eV off."}}, "run_times": {"this_property": ["Our DFT code, r²SCAN single point, 2 runs (8 atoms): 8 s (45 k-points) and 16 s (180 k-points) on 4 vCPUs (AMD EPYC).", "Our DFT code, r²SCAN single point with band energies (8 atoms, 5×5×5 k-mesh, bands at 172 k-points): 20 s on 16 vCPUs (AMD EPYC).", "Our DFT code, r²SCAN single point with band energies, 2 runs (8 atoms, 5×5×5 k-mesh): 13 s (bands at 10 k-points) and 15 s (bands at 15 k-points) on 4 vCPUs (AMD EPYC).", "Our DFT code, HSE06 single point with band energies, 2 runs (8 atoms, 75 k-points): 96 s (bands at 5 k-points) and 2.2 min (bands at 3 k-points) on 16 vCPUs.", "Our DFT code, HSE06 single point (8 atoms, 75 k-points): 1.9 min on 16 vCPUs (Intel Xeon).", "Our DFT code, r²SCAN single point with band energies (8 atoms, 100 k-points, bands at 4 k-points): 23 s on 4 vCPUs (Intel Xeon 6975P-C).", "Our DFT code, r²SCAN DFPT permittivity and Born charges with their ground state (8 atoms, 45 k-points): 7.6 min on 4 vCPUs (AMD EPYC 9R45).", "Our DFT code, r²SCAN DFPT Γ-point phonons with their ground state (8 atoms, 45 k-points): 41 min on 4 vCPUs (Intel Xeon 6975P-C).", "pydefect, finite-size charge corrections, 18 runs: 2 to 3 s each on 4 vCPUs (AMD EPYC), summing to 44 s.", "Its runs, timed or not, include those on the perfect crystal, and any on an element, but not those behind its hull of competing phases."]}}